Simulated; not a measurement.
{"formula": "Sr2Mn(PO4)(P2O7)", "space_group": "P2_1/c", "property": "relaxed structure and formation energy", "method": {"name": "r²SCAN+U (U = 1.7 eV on Mn)", "program": "dft", "known_error": "On oxides and halides with a U in our tests, it missed measured formation enthalpies by 0.03 eV per atom and volumes by 1% on average. Its competing phases and elements may have used any of our builds. Put on one zero, their energies agreed within 0.13 meV per atom in nine of ten, but about one magnetic run in fifty ended in another state."}, "notes": ["A learned potential took the relaxation's first steps, and DFT finished it. No distortion of lower symmetry was looked for, except any that an order of spins or orbitals brings, so the crystal may be unstable against one.", "The hull is built from a list of measured and predicted phases of these elements, in the same method. Most of those were relaxed by a learned potential and then loosely by DFT, which in a few left the potential's cell as it was.", "The energies of the metals with a U, and of O₂, F₂ and Cl₂, each have a shift that is fitted to measured formation enthalpies.", "A label such as Sr1 counts that element's sites, in the structure's order.", "The formation energy is relative to fcc Sr (ferromagnetic in r²SCAN, unlike the real metal; the moments lower that metal by about 8 meV per Sr atom), Mn's fitted energy, black P (measured enthalpies usually start from red P or else from white P, which lies higher) and O₂'s fitted energy.", "Our list of phases has no other structure of this formula, so none was compared.", "In our tests on oxides, the gap in r²SCAN with a U missed measured ones by 0.5 eV on average, and was about as often too wide as too narrow.", "r²SCAN+U can choose the wrong magnetic order, or give one to a crystal that really has none."], "caution": "Some of these results are doubtful; see the notes after them.", "values": {"formation_energy_eV_per_atom": -2.85, "energy_above_hull_meV_per_atom": 0, "band_gap_eV": 1.46, "gap_is_direct": false, "least_direct_gap_eV": 1.5, "density_g_per_cm3": 3.85, "volume_Å3_per_atom": 12.68, "magnetic_order": "ferromagnetic", "kind_of_order_is_decided_in_this_method": false, "net_moment_μB_per_formula_unit": 4.0, "dimensions_of_bonding": 3, "is_polar": false, "nearest_neighbours_Å": {"P–O": 1.49, "Mn–O": 1.91, "Sr–O": 2.4}, "neighbours": {"Sr1": "9 O at 2.40 to 3.09 Å [1 more O at 3.47 Å]", "Sr2": "9 O at 2.48 to 3.18 Å [1 more O at 3.48 Å]", "Mn": "6 O (4 at 1.91 to 1.95 and 2 at 2.25 to 2.33 Å) [MnO₆ octahedron, uneven bonds, angles 79 to 98°]", "P1, P2 and P3": "4 O at 1.49 to 1.64 Å", "O1 and O4": "1 P at 1.50 to 1.51 Å and 2 Sr at 2.40 to 2.59 Å", "O2": "1 P at 1.52 Å, 1 Mn at 2.33 Å (P–O–Mn 122°) and 2 Sr at 2.76 and 2.82 Å", "O3": "2 P at 1.61 and 1.64 Å (127° apart)", "O5": "1 P at 1.49 Å and 2 Sr at 2.57 and 3.09 Å", "O6": "1 P at 1.53 Å and 3 Sr (1 at 2.48, 1 at 2.57 and 1 at 2.80 Å)", "O7": "1 P at 1.52 Å, 1 Mn at 2.25 Å (P–O–Mn 126°) and 1 Sr at 2.54 Å", "O8": "1 P at 1.54 Å, 1 Mn at 1.94 Å (P–O–Mn 133°) and 1 Sr at 3.18 Å", "O9": "1 P at 1.58 Å, 1 Mn at 1.95 Å (P–O–Mn 133°) and 2 Sr at 2.78 and 2.90 Å", "O10 and O11": "1 P at 1.55 Å, 1 Mn at 1.91 to 1.95 Å (P–O–Mn 130 to 134°) and 1 Sr at 2.58 to 2.65 Å"}, "shortest_distances_of_other_pairs_Å": {"Sr–P": 3.24, "Sr–Mn": 3.75, "Sr–Sr": 3.92}, "lowest_mixture_of_other_formulas": [{"formula": "Sr2P2O7", "space_group": "Pnma", "share_of_atoms": 0.647, "formation_energy_eV_per_atom": -3.117, "structure_is_from": "the Materials Project"}, {"formula": "MnPO4", "space_group": "P2_1/c", "share_of_atoms": 0.353, "formation_energy_eV_per_atom": -2.34, "structure_is_by_analogy": true}], "energy_above_that_mixture_meV_per_atom": -7}, "structure": {"cell": {"a": 6.668, "b": 6.849, "c": 19.124, "beta": 99.29}, "sites": [["Sr", "4e", 0.1615, 0.0402, 0.2685], ["Sr", "4e", 0.185, 0.1423, 0.5724], ["Mn", "4e", 0.4592, 0.6315, 0.6235], ["P", "4e", 0.0569, 0.1374, 0.908], ["P", "4e", 0.3212, 0.6898, 0.4566], ["P", "4e", 0.3236, 0.5406, 0.2288], ["O", "4e", 0.0056, 0.1867, 0.449], ["O", "4e", 0.1297, 0.5209, 0.6246], ["O", "4e", 0.1876, 0.5012, 0.4687], ["O", "4e", 0.191, 0.6928, 0.255], ["O", "4e", 0.191, 0.6616, 0.9142], ["O", "4e", 0.1942, 0.1366, 0.7025], ["O", "4e", 0.2033, 0.1799, 0.8566], ["O", "4e", 0.4113, 0.7401, 0.0317], ["O", "4e", 0.4233, 0.6119, 0.1638], ["O", "4e", 0.4896, 0.5158, 0.7156], ["O", "4e", 0.4982, 0.6198, 0.4194]], "relaxed_in": "r²SCAN+U (U = 1.7 eV on Mn)", "before_relaxation": {"source": "a measured one from the Crystallography Open Database", "space_group": "P2_1/c", "cell": {"a": 6.641, "b": 6.834, "c": 19.554, "beta": 99.22}, "sites": [["Sr", "4e", 0.1631, 0.0402, 0.2694], ["Sr", "4e", 0.188, 0.1396, 0.572], ["Mn", "4e", 0.459, 0.6307, 0.6236], ["P", "4e", 0.0571, 0.1359, 0.9082], ["P", "4e", 0.322, 0.6913, 0.4566], ["P", "4e", 0.3239, 0.5417, 0.2287], ["O", "4e", 0.008, 0.1873, 0.4492], ["O", "4e", 0.1317, 0.5214, 0.6246], ["O", "4e", 0.1859, 0.5052, 0.4687], ["O", "4e", 0.1898, 0.6934, 0.2548], ["O", "4e", 0.1928, 0.6589, 0.9141], ["O", "4e", 0.1947, 0.1352, 0.7023], ["O", "4e", 0.2041, 0.1782, 0.8567], ["O", "4e", 0.4127, 0.7403, 0.0324], ["O", "4e", 0.4246, 0.6151, 0.164], ["O", "4e", 0.4896, 0.5146, 0.7153], ["O", "4e", 0.499, 0.6189, 0.4199]]}}, "measured": ["Measured at 298 K: a = 6.641 Å, b = 6.834 Å, c = 19.554 Å and β = 99.22° (Dogan and Emirdag-Eanes, Zeitschrift für Kristallographie - New Crystal Structures 222, 89, 2007; COD 8102965). The relaxed volume is 1.6% smaller. In the measured cell, the relaxed fractional coordinates put every atom within 0.03 Å of its measured place."], "notes_on_the_results": {"notes": ["Another state ties with parallel spins, which are shown by convention.", "Through its 9 O, Sr1 shares edges with 4 Sr, 2 Mn and 2 P, and corners with 1 Sr and 5 P. Through its 9 O, Sr2 shares edges with 3 Sr, 2 Mn and 2 P, and corners with 1 Sr and 6 P. Through its 6 O, Mn shares edges with 4 Sr, and corners with 6 P. Through its 4 O, P1 shares an edge with 1 Sr, and corners with 4 Sr, 2 Mn and 1 P (P–O–P 127°). Through its 4 O, P2 shares corners with 5 Sr, 2 Mn and 1 P (P–O–P 127°). Through its 4 O, P3 shares edges with 3 Sr, and corners with 2 Sr and 2 Mn.", "The relaxed crystal is itself among the listed phases, one from the Materials Project, and the Materials Project or the COD lists a sample in its space group.", "The magnetic order is undecided, since the lowest states are too close to rank with confidence.", "The gap depends on the order: in r²SCAN+U and on the same k-points, another state, with opposed spins and no net moment, has a gap that is 0.26 eV wider.", "Occupations of the d shells' natural orbitals, out of 1 for each spin, with U = 1.7 eV on Mn: Mn, majority 1.00 × 2, 0.99 × 2, 0.43 and minority 0.23, 0.13, 0.08, 0.05 × 2.", "The electrons with a U may settle in several states, and this is the lowest that a search found in this cell.", "The band gap is indirect, from the zone-boundary point k = (0.5, 0, 0) to Γ. Both edges of the gap belong to the majority spin. The least direct gap within one spin lies at the zone-boundary point k = (0.5, 0, 0). Here k is in the reciprocal axes of the conventional cell."]}, "run_times": {"relaxation_and_ground_state": ["The learned potential PET-OMat, first guess at the structure, which DFT may not use (68 atoms): 22 s on 4 vCPUs (AMD EPYC).", "r²SCAN+U single point, 23 runs (spin-polarised): from 14 s (68 atoms, 9 k-points, light settings) to 2.9 min (136 atoms, 24 k-points) on 16 vCPUs (AMD EPYC), summing to 21 min.", "r²SCAN+U search for the lowest filling of the orbitals, 2 runs (68 atoms, 9 k-points, spin-polarised, light settings): 29 to 32 s each on 16 vCPUs (AMD EPYC).", "r²SCAN+U relaxation (68 atoms, 12 k-points, spin-polarised, 7 steps): 48 s on 16 vCPUs (AMD EPYC).", "r²SCAN+U single point with band energies, 2 runs (68 atoms, 48 k-points, spin-polarised): 2.1 min (bands at 27 k-points) and 2.7 min (bands at 52 k-points) on 16 vCPUs (AMD EPYC).", "Together these used 7.5 vCPU-hours."]}}